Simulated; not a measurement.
{"formula": "Mg2GaAl", "space_group": "C2/m", "property": "orbital make-up of the electronic states", "method": {"name": "r²SCAN, with Löwdin's projections of the states", "program": "our DFT code", "known_error": "In our tests on 61 crystals, our DFT code and VASP agreed within 0.05 eV on a centre and 1 point on a share nine times in ten, but another choice of orbitals often changes a share by 10 to 60% of itself, and typically moves a centre by 0.1 eV, or by 0.3 for an early metal's d and 0.7 for a metal's p."}, "notes": ["Our DFT code projects the states on free atoms' orbitals, made orthogonal by Löwdin's method, and our own script averages over energy, so counts and shares are approximate.", "A shell's centre is the mean energy of the middle 80% of its filled states, over all its element's atoms, and its marks are the means around their 10% and 90% points. Its count includes its share of the bonds, so a formally empty shell has one too.", "Energies are from the Fermi level, and states are counted down to −17 eV. A shell may have gaps between its marks, so its centre is a mean and needn't be a level. Weight in a distant band can pull a mark far out, and the centre too.", "Densities of states are of both spins, and are converged to about 5%, except beside narrow peaks and in dips. Those at the Fermi level are averaged over about 0.1 eV, so beside a steep edge they take in its tail.", "The rest of the states lies in shells that aren't named, such as most elements' outer s, or in no orbital, as between the atoms. Most metals' empty p shells aren't projected on, so their neighbours' counts and shares take in part of that weight."], "values": {"filled_shells": {"Ga 4s": {"electrons_per_atom": 1.5, "centre_eV": -6.01, "lower_mark_eV": -8.9, "upper_mark_eV": -1.7}, "Ga 4p": {"electrons_per_atom": 2.8, "centre_eV": -2.99, "lower_mark_eV": -6.8, "upper_mark_eV": -0.6}, "Al 3p": {"electrons_per_atom": 2.8, "centre_eV": -3.22, "lower_mark_eV": -7.1, "upper_mark_eV": -0.7}}, "states_at_the_fermi_level_per_eV_per_atom": 0.34, "mean_states_per_eV_per_atom_in_ranges_from_the_fermi_level": {"−1.5 to 0 eV": 0.35, "−0.3 to 0 eV": 0.34, "0 to 0.3 eV": 0.34, "0 to 1.5 eV": 0.36}, "shares_at_the_fermi_level_percent": {"Ga 4p": 33, "Al 3p": 29, "Ga 4s": 5, "the rest": 33}, "states_at_the_fermi_level_per_eV_per_atom_of_its_element": {"Ga 4s": 0.075, "Ga 4p": 0.45, "Al 3p": 0.39}}, "structure": {"cell": {"a": 9.353, "b": 4.234, "c": 8.526, "beta": 117.77}, "sites": [["Mg", "2a", 0, 0, 0], ["Mg", "2c", 0, 0, 0.5], ["Mg", "4i", 0.4866, 0, 0.2423], ["Ga", "4i", 0.2538, 0, 0.8606], ["Al", "4i", 0.2483, 0, 0.3814]], "relaxed_in": "r²SCAN", "starting_structure": "a calculated one from the Alexandria database"}, "ground_state": {"method": "r²SCAN", "program": "our DFT code", "energy_above_hull_meV_per_atom": 55, "magnetic_order": "none"}, "notes_on_the_results": {"notes": ["Within 1.5 eV of the Fermi level the density of states, per eV and atom and averaged over about 0.1 eV, is highest (0.41) at +1.15 eV. Within 1.5 eV of the Fermi level it is lowest (0.33) at −0.35 eV."]}, "run_times": {"this_property": ["Our DFT code, r²SCAN single point with density of states (8 atoms, 10×10×10 k-mesh, 17×17×17 k-mesh for the density of states): 33 s on 16 vCPUs (AMD EPYC)."]}}